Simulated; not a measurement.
{"formula": "Li3YBi2S6", "space_group": "C2/m", "property": "refractive index and optical absorption", "method": {"name": "r²SCAN with spin–orbit coupling, by independent particles, with the shift that would give HSE06's gap without the coupling, and without excitons, local fields or phonons", "program": "dft", "known_error": "In our tests it missed 15 measured gaps of compounds of Tl, Pb or Bi by 0.4 eV on average, mostly too low, and eight refractive indices were 4% too high."}, "notes": ["Each transition is smeared by 0.1 eV, which limits how well an onset is placed.", "The remaining notes are on the crystal's structure and ground state.", "Without spin–orbit coupling, the gap in r²SCAN of a compound of Pb, Bi or Po can be far wider than the real one, as it is in PbTe and Bi₂Te₃.", "With spin–orbit coupling a gap in r²SCAN is usually too narrow, so it needn't be nearer the real one than the gap without."], "structure": {"cell": {"a": 6.849, "b": 11.874, "c": 6.661, "beta": 110.05}, "sites": [["Li", "2a", 0, 0, 0], ["Li", "4g", 0, 0.324, 0], ["Y", "2d", 0, 0.5, 0.5], ["Bi", "4h", 0, 0.1656, 0.5], ["S", "4i", 0.2584, 0, 0.7556], ["S", "8j", 0.249, 0.337, 0.7572]], "relaxed_in": "r²SCAN", "starting_structure": "a calculated one from the Alexandria database"}, "values": {"refractive_index_at_long_wavelengths": 2.9, "electronic_permittivity": 8.38, "refractive_index_at_589_nm": 3.4, "refractive_index_at_589_nm_by_polarisation": {"nearly perpendicular to the ab plane": 3.18, "at 3° from a": 3.5, "along b": 3.52}, "birefringence_at_long_wavelengths": 0.176, "birefringence_at_589_nm": 0.341, "abbe_number": null, "onset_of_direct_absorption_at_1_per_μm_eV": 2.3, "onset_above_band_gap_eV": 0.32, "onset_of_direct_absorption_at_10_per_μm_eV": 2.43, "direct_absorption_at_589_nm_per_μm": 0, "efficiency_of_an_ideal_solar_cell_0.5_μm_thick_by_direct_absorption_percent": 13.7}, "ground_state": {"method": "r²SCAN", "program": "dft", "energy_above_hull_meV_per_atom": 2, "magnetic_order": "none"}, "notes_on_the_results": {"notes": ["Every transition is moved up by 0.30 eV, which without the coupling would make the least direct gap 2.89 eV, as in HSE06. The coupling narrows r²SCAN's least direct gap by 0.60 eV, to 2.00 eV, which the shift makes 2.30 eV. It narrows r²SCAN's band gap by 0.63 eV, and the same change turns the 2.61 eV in HSE06 into 1.98 eV.", "All polarisations reach 1 per μm together, at 2.30 eV.", "Up to 9 eV, the mean ε₂, smoothed by 0.1 eV, has peaks of 5.7 at 2.7 eV, 12 at 3.5 eV, 13 at 4.8 eV and 5.9 at 7.1 eV.", "The mean index rises by 0.5555 from 656 to 486 nm, for an Abbe number of 4.3, which doesn't count, since the crystal absorbs at or near those wavelengths.", "Sunlight (AM1.5G) offers 15.1 mA/cm² above the band gap of 1.98 eV, of which a film 500 nm thick on a mirror, with no reflection at its front, absorbs 8.9 by direct transitions. With only the radiative loss of a perfect absorber with that gap, a film's efficiency would be 13.7%. With so indirect a gap a real film also absorbs with a phonon's help, as silicon does, and could be far more efficient.", "Without the coupling, by the same functional and shift, absorption would reach 1 per μm at 3.10 eV, which is 0.49 eV above its band gap of 2.61 eV; the spread between polarisations would be 0.09 eV; the index at 589 nm would be 3.05; the Abbe number would be 8.5; a film's efficiency would be 3.3%."]}, "run_times": {"this_property": ["r²SCAN single point (12 atoms, 36 k-points): 9 s on 4 vCPUs (Intel Xeon).", "HSE06 single point with band energies (12 atoms, 36 k-points, bands at 4 k-points): 15 s on 16 vCPUs (AMD EPYC).", "r²SCAN+SOC single point with band energies (12 atoms, 36 k-points, with a search for the band edges over many further k-points): 9 s on 16 vCPUs (Intel Xeon).", "r²SCAN+SOC single point with independent-particle optics (12 atoms, 4×4×4 k-mesh, 12×12×12 k-mesh for the optics, 194 bands): 4.5 min on 16 vCPUs (AMD EPYC).", "r²SCAN single point with independent-particle optics (12 atoms, 4×4×4 k-mesh, 12×12×12 k-mesh for the optics, 97 bands): 50 s on 16 vCPUs (Intel Xeon).", "r²SCAN single point with independent-particle optics (12 atoms, 80 k-points, 97 bands, k·p interpolation between the k-points): 34 s on 4 vCPUs (AMD EPYC).", "Together these used 94 vCPU-minutes."]}}